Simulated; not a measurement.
{"formula": "Ga2Al2As2O9", "space_group": "Pbam", "property": "Seebeck coefficient against doping and temperature", "of": {"carriers": "holes"}, "method": {"name": "Boltzmann equation at a constant relaxation time, on HSE06's bands with spin–orbit coupling, as our own script fitted them to its levels and r²SCAN's", "program": "The DFT code and BoltzTraP2 26.3.1", "known_error": "In our only tests with gaps over 1 eV in r²SCAN, on three oxides and TiCoSb, whose gaps reach 2.2 eV, it fell short of all 14 measured coefficients, typically by a third."}, "notes": ["BoltzTraP2 interpolated the bands from 202 k-points that symmetry leaves distinct, and misses further points near the edges by about 2 meV.", "Each mass is that of one parabolic band with as many holes and the same conductivity or Seebeck coefficient.", "The values without an axis are for grains of all orientations side by side.", "While one sign of carrier conducts, the coefficient depends on how the relaxation time changes with energy, and not on its length. The second set of values has scattering in proportion to the density of states, which in doped crystals missed measurements by more, nearly always falling short, and sometimes had the wrong sign.", "Doping only moves the Fermi level in the static crystal's bands, which is crude at 10²¹ per cm³. Phonon drag and polarons are left out, and whether the crystal can be so doped or so heated isn't calculated.", "The remaining notes are on the crystal's structure and ground state.", "The gap in r²SCAN is typically 20 to 30% too narrow, by our tests."], "caution": "Some of these results are doubtful; see the notes after them.", "values": {"net_doping_per_cm3": [1e+18, 1e+19, 1e+20, 1e+21], "seebeck_coefficient_microvolt_per_K": {"300 K": [747, 549, 354, 179], "600 K": [815, 617, 419, 220], "900 K": [834, 636, 437, 236]}, "seebeck_coefficient_with_scattering_by_density_of_states_microvolt_per_K": {"300 K": [668, 470, 278, 138], "600 K": [792, 594, 397, 212], "900 K": [836, 637, 439, 244]}, "seebeck_coefficient_by_axis_microvolt_per_K": {"a": {"300 K": [721, 523, 328, 159], "600 K": [806, 608, 410, 216], "900 K": [836, 638, 439, 241]}, "b": {"300 K": [773, 574, 378, 193], "600 K": [822, 623, 425, 223], "900 K": [833, 634, 435, 233]}, "c": {"300 K": [668, 470, 275, 104], "600 K": [778, 580, 384, 201], "900 K": [843, 645, 448, 257]}}, "conductivity_over_relaxation_time_1e18_per_ohm_m_s": {"300 K": [0.0071, 0.071, 0.71, 6.8], "600 K": [0.0066, 0.066, 0.65, 6.4], "900 K": [0.0059, 0.059, 0.59, 5.7]}, "conductivity_over_relaxation_time_by_axis_1e18_per_ohm_m_s": {"a": {"300 K": [0.0063, 0.063, 0.61, 5.3], "600 K": [0.005, 0.05, 0.49, 4.7], "900 K": [0.0044, 0.044, 0.44, 4.2]}, "b": {"300 K": [0.013, 0.13, 1.3, 14], "600 K": [0.014, 0.14, 1.4, 14], "900 K": [0.012, 0.12, 1.2, 12]}, "c": {"300 K": [0.0021, 0.021, 0.2, 1.3], "600 K": [0.0012, 0.012, 0.11, 0.99], "900 K": [0.00098, 0.0098, 0.098, 0.92]}}, "fermi_level_below_the_valence_band_top_eV": {"300 K": [-0.15, -0.09, -0.03, 0.04], "600 K": [-0.37, -0.25, -0.13, 0.0], "900 K": [-0.6, -0.42, -0.24, -0.05]}, "conductivity_mass_in_electron_masses": {"300 K": [4.0, 4.0, 4.0, 4.1], "600 K": [4.3, 4.3, 4.3, 4.4], "900 K": [4.8, 4.8, 4.8, 4.9]}, "seebeck_mass_in_electron_masses": {"300 K": [7.1, 7.1, 7.3, 8.0], "600 K": [6.0, 6.0, 6.0, 5.7], "900 K": [4.7, 4.7, 4.6, 4.3]}, "highest_power_factor_over_relaxation_time_1e10_W_per_m_K2_s": {"300 K": 22, "600 K": 31, "900 K": 32}, "doping_at_that_power_factor_per_cm3": {"300 K": 1e+21, "600 K": 1e+21, "900 K": 1e+21}, "seebeck_coefficient_at_that_power_factor_microvolt_per_K": {"300 K": 179, "600 K": 220, "900 K": 236}, "gap_of_these_bands_eV": 4.99}, "structure": {"cell": {"a": 7.787, "b": 7.935, "c": 5.645}, "sites": [["Ga", "4g", 0.1559, 0.3376, 0], ["Al", "4e", 0, 0, 0.245], ["As", "4h", 0.1892, 0.6851, 0.5], ["O", "2c", 0, 0.5, 0], ["O", "4g", 0.1177, 0.8988, 0], ["O", "4h", 0.1354, 0.9082, 0.5], ["O", "8i", 0.1501, 0.1942, 0.2664]], "relaxed_in": "r²SCAN", "starting_structure": "a guess, made by putting other elements into another crystal's structure, and relaxing or resizing it with learned potentials"}, "ground_state": {"method": "r²SCAN", "program": "dft", "energy_above_hull_meV_per_atom": 0, "magnetic_order": "none"}, "notes_on_the_results": {"notes": ["The bands are r²SCAN's, corrected by a fit to HSE06's own levels at 38 k-points. Near the edges the fit misses a point that is left out of it by about 7 meV, on average.", "The bands have a gap of 4.99 eV, against a gap of 4.09 eV in r²SCAN with spin–orbit coupling.", "Within 0.3 eV of their top, the valence bands have maxima at Γ (one valley), at the zone-boundary point k = (0.5, 0, 0) (one valley, 0.07 eV lower), at the zone-boundary point k = (0, 0.5, 0.5) (one valley, 0.09 eV lower) and at Γ (one valley, 0.23 eV lower). Here k is in the reciprocal axes of the conventional cell. Valleys with a barrier of under 15 meV between them count as one.", "The highest power factor is sought among the dopings of 10¹⁷ to 10²¹ per cm³ that give the coefficient the carriers' own sign, and leave the Fermi level within 0.5 eV of the gap. At 300, 600 and 900 K it is still rising at one of those limits."]}, "run_times": {"this_property": ["r²SCAN+SOC single point with band energies, 8 runs (30 atoms, 24 k-points): from 20 s (bands at 8 k-points) to 63 s (bands at 51 k-points) on 16 vCPUs, summing to 5.0 min.", "Gaussian-process model of a hybrid's correction to the bands, 3 runs: 2 s each on 4 vCPUs, summing to 6 s.", "HSE06+SOC single point with band energies, 5 runs (30 atoms, 3×3×3 k-mesh, bands at 6 k-points, light settings): 2.0 to 4.0 min each on 16 vCPUs, summing to 13 min.", "BoltzTraP2, band interpolation and Boltzmann transport (30 atoms, 12 bands, 202 irreducible k-points): 4 s on 4 vCPUs (AMD EPYC).", "BoltzTraP2, band interpolation and search for valleys (30 atoms, 12 bands, 202 irreducible k-points): 2 s on 4 vCPUs (AMD EPYC).", "Together these used 4.8 vCPU-hours."]}}